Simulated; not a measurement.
{"formula": "Ba5Gd8Zn4O21", "space_group": "I4/m", "property": "electric field gradients and quadrupole couplings", "method": {"name": "r²SCAN", "program": "dft", "known_error": "In our tests on 74 crystals, none a known magnet or with a U, 83 quadrupole couplings lay typically 10% from the measured ones, but small ones can be far off, and in four salts with nearly degenerate d orbitals Fe's Mössbauer splittings were mostly 1.6 to 3 times too large."}, "notes": ["The gradients are for atoms at rest. Vzz is the tensor's principal value of largest size. A coupling is the size of eQVzz/h, for the isotope's tabulated quadrupole moment Q (Stone, IAEA, INDC(NDS)-0833, 2021). A site's number counts its element's sites in the structure's order.", "Spin–orbit coupling is left out, which can move the gradients at and beside Gd. In our tests it moved some heavy elements' by next to nothing, and Bi's in Bi₂Se₃ by over half.", "The gradient at Gd1 and Gd2 is less sure than the known error says: in our tests on three metals, Gd's was 0.4 to 1.6 times the measured one.", "The gradients are those of the magnetic state, whose order, uneven filling of the orbitals or slight distortion can give a site a gradient or an asymmetry that the structure's symmetry forbids. Where it makes a site's atoms differ, the largest is given. An NQR line leaves out the hyperfine field of that order, which would split it.", "The remaining notes are on the crystal's structure and ground state.", "The gap in r²SCAN is typically 20 to 30% too narrow, by our tests.", "r²SCAN can choose the wrong magnetic order, or give one to a crystal that really has none."], "caution": "Some of these results are doubtful; see the notes after them.", "structure": {"cell": {"a": 13.901, "c": 5.763}, "sites": [["Ba", "2a", 0, 0, 0], ["Ba", "8h", 0.1383, 0.4663, 0], ["Gd", "8h", 0.167, 0.7525, 0], ["Gd", "8h", 0.3566, 0.5886, 0], ["Zn", "8h", 0.041, 0.2525, 0], ["O", "2b", 0, 0, 0.5], ["O", "8h", 0.0342, 0.6268, 0], ["O", "16i", 0.0465, 0.8214, 0.2474], ["O", "16i", 0.1467, 0.2599, 0.2446]], "relaxed_in": "r²SCAN", "starting_structure": "a measured one from the Crystallography Open Database"}, "values": {"sites": {"Ba1": {"Vzz_1e21_V_per_m2": -6.95, "asymmetry": 0.0, "isotope": "137Ba", "quadrupole_coupling_size_MHz": 39.7, "highest_NQR_line_MHz": 19.8}, "Ba2": {"Vzz_1e21_V_per_m2": 5.11, "asymmetry": 0.22, "isotope": "137Ba", "quadrupole_coupling_size_MHz": 29.2, "highest_NQR_line_MHz": 14.7}, "Gd1": {"Vzz_1e21_V_per_m2": 5.72, "asymmetry": 0.29, "isotope": "155Gd", "quadrupole_coupling_size_MHz": 176, "highest_NQR_line_MHz": 89.0}, "Gd2": {"Vzz_1e21_V_per_m2": 8.68, "asymmetry": 0.69, "isotope": "155Gd", "quadrupole_coupling_size_MHz": 266, "highest_NQR_line_MHz": 143}, "Zn": {"Vzz_1e21_V_per_m2": 3.44, "asymmetry": 0.32, "Vzz_axis": "at right angles to c", "isotope": "67Zn", "quadrupole_coupling_size_MHz": 10.1, "highest_NQR_line_MHz": 2.98}, "O1": {"Vzz_1e21_V_per_m2": -0.26, "asymmetry": 0.1, "isotope": "17O", "quadrupole_coupling_size_MHz": 0.159, "highest_NQR_line_MHz": 0.048}, "O2": {"Vzz_1e21_V_per_m2": 3.45, "asymmetry": 0.06, "isotope": "17O", "quadrupole_coupling_size_MHz": 2.14, "highest_NQR_line_MHz": 0.64}, "O3": {"Vzz_1e21_V_per_m2": 1.83, "asymmetry": 0.84, "isotope": "17O", "quadrupole_coupling_size_MHz": 1.13, "highest_NQR_line_MHz": 0.308}, "O4": {"Vzz_1e21_V_per_m2": 2.49, "asymmetry": 0.64, "isotope": "17O", "quadrupole_coupling_size_MHz": 1.54, "highest_NQR_line_MHz": 0.433}}}, "ground_state": {"method": "r²SCAN", "program": "dft", "energy_above_hull_meV_per_atom": 0, "magnetic_order": "antiferromagnetic", "kind_of_order_is_decided_in_this_method": false}, "notes_on_the_results": {"notes": ["Where the asymmetry is near 1, Vzz's sign and axis say little.", "The remaining notes are on the crystal's structure and ground state.", "The magnetic order is undecided, since the lowest states are too close to rank with confidence."]}, "run_times": {"this_property": ["r²SCAN single point with electric field gradients (38 atoms, 81 k-points, spin-polarised): 2.2 min on 16 vCPUs (AMD EPYC)."]}}